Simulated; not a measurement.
{"property": "XPS core-level shifts at a defect", "host": "germanium", "formula": "Ge", "space_group": "Fd-3m", "defect": "In on a site of Ge next to N on a site of Ge", "symbol": "In_Ge–N_Ge(0)", "charge": 0, "series": ["Core-level shifts of N in germanium", "Core-level shifts of In in germanium", "Core-level shifts of the host's atoms around a guest on a site of Ge next to N on a site of Ge in germanium"], "method": "Every value is calculated by DFT, and not measured, in the plane-wave PAW program VASP 6.6.1. The cell has 216 sites, on the measured lattice (at 298 K, doi:10.1107/S0021889875010965), with one mean-value k-point, a cutoff of 410 eV, a finer grid for the density than usual and the PAW files Ge_GW, In_d and N. The Ge that gets a hole has Ge_d_GW instead, whose d shell is in the valence, both with the hole and without, but not in the relaxation or the table of atoms. The start is the lowest state of this charge in an earlier search of many sites, shapes and spins, in r²SCAN and HSE06. Its relaxation is in the meta-GGA r²SCAN, as a closed shell. That state's bonds, charges and core levels are used to choose at most three atoms, within 5.5 Å of the defect. On that structure, r²SCAN, the screened hybrid HSE06 and the GGA PBEsol give each one's binding energy as the difference of two total energies (ΔSCF), without and with a whole core hole. Its electron leaves the cell, the valence electrons relax, and the atoms and the other core electrons are held. The hole has no spin, and there is no spin–orbit coupling. Such an energy holds a constant of the PAW file, so only its shift is given, from a reference in the same supercell. Our own code aligns each cell with the perfect one by its far atoms' core levels, and takes out the potential of a charged defect's images, as Kumagai and Oba's point charges (Phys. Rev. B 89, 195205) in the crystal's calculated static permittivity. Bader charges are from critic2, with the smooth valence density summed in the whole density's basins, so they can differ from all-electron ones. The warm-ups start from neutral atoms' density, which in a charged cell draws a harmless warning from VASP's mixer (BRMIX).", "definitions": "A positive shift is to a higher binding energy. It's that between two peaks of one sample, with one Fermi level, in the limit of few defects. A defect that moves the Fermi level also moves all the peaks together, which isn't counted. A charged defect's own potential is counted, with no screening by free carriers or by a nearby defect of the other sign. The initial-state part is from the Kohn–Sham core level in the ground state, and the screening part is the rest, which is negative where the electrons screen the hole better than at the reference. The final state is the one that an SCF with a closed shell reached, and there are no satellites, widths or intensities. Few atoms lie beside a dilute defect, so a shift doesn't show that its peak could be seen. A small v is a vacancy.", "lab_check": "This method missed its lab check, whose mark was a mean miss of 25%. On 36 shifts of a host's atom with one or two known bonds changed, r²SCAN's mean miss was 0.63 eV, or 56% of the measured shifts' mean size (59% in HSE06 and 52% in PBEsol). Of the 34 that were measured at 0.3 eV or more, it gave 33 the right sign and 1 almost no shift, but it gave the smaller shift of Si–H in silicon the wrong sign. All are lines of O, C, Si, Ge or As, so no metal's line was checked, and none was measured at a lone defect in a bulk crystal. They are of the same bond at a surface, at an interface or in a film, where its strain, screening and charge differ. Our shift was too large in 13 of the 14 where our defect was charged (mostly O–H), and too small in 15 of the 22 where it was neutral. On 6 shifts between two forms of a guest, mostly in heavily doped or implanted samples, r²SCAN's mean miss was 2.55 eV (89%), with every sign right. Most of that miss is from two shifts in SiO₂ between forms of opposite charge, which it made about 2.5 times too large.", "known_error": "In our tests in r²SCAN, a cell about twice as large moved 35 shifts at 16 charged defects by a mean 0.02 eV (1.5% of their mean size) and at most 0.08, and 12 shifts at 6 neutral ones by a mean 0.04 eV (6%) and at most 0.15, at a deep defect in silicon. A cutoff of 600 eV with harder PAW files for the light elements moved 20 shifts by a mean 0.01 eV (0.7%). Like atoms' core levels in the perfect cells differ by up to 0.04 eV, and mostly by under 0.01, so a shift of under 0.1 eV means little. Searching 61 defects again, with three times the random moves, found a lower state at 7 of their 183 stable charges (4%).", "notes": ["With one k-point, atoms that should be alike beside a deep defect in silicon can differ in their places and shifts, and the most shifted of them is the one given. This host's narrow gap probably gives it the same error."], "lines": [{"line": "N 1s", "atom": "N1", "which": "the defect's own N", "neighbours_in_r²SCAN": "3 Ge at 2.06 Å and 1 In at 2.34 Å", "Bader_charge_in_r²SCAN_e": -1.35, "against": "the line of N_Ge(-1) in the same crystal", "note": "With the hole the lowest empty level lies only 0.13 eV in r²SCAN above the highest filled one, at this k-point, and the far atoms feel only part of the charge that they do of a hole in the perfect crystal (68% in r²SCAN). So some charge may have fallen towards that hole, or another final state may lie close by, and this shift is less sure.", "shift_eV": {"r²SCAN": 1.13, "HSE06": 1.19}, "no_value": {"PBEsol": "With the core hole, the far atoms feel about half of the usual charge or less, by a rough test of ours. So unless a filled defect level is only polarised, the valence band may have given the defect much of an electron, leaving a hole spread over the cell, whose energy this cell can't give."}, "agreement_between_methods": "The two methods agree on the sign. They span 0.06 eV, or 5% of their mean size.", "parts_in_r²SCAN_eV": {"initial_state": 1.34, "screening": -0.21}, "alignment_and_images_included_in_r²SCAN_eV": 0.17, "reference_sites_in_r²SCAN": [{"neighbours": "3 Ge at 1.94 to 1.95 Å", "Bader_charge_e": -1.38}]}, {"line": "In 3d", "atom": "In2", "which": "the defect's own In", "neighbours_in_r²SCAN": "1 N at 2.34 Å and 3 Ge at 2.60 to 2.61 Å", "Bader_charge_in_r²SCAN_e": 0.65, "against": "the line of In_Ge(-1) in the same crystal", "note": "With the hole the lowest empty level lies only 0.09 eV in PBEsol above the highest filled one, at this k-point. So some charge may have fallen towards that hole, or another final state may lie close by, and this shift is less sure.", "shift_eV": {"r²SCAN": 0.79, "HSE06": 0.81, "PBEsol": 0.68}, "agreement_between_methods": "The three methods agree on the sign. They span 0.13 eV, or 17% of their mean size.", "parts_in_r²SCAN_eV": {"initial_state": 0.64, "screening": 0.15}, "alignment_and_images_included_in_r²SCAN_eV": 0.12, "reference_sites_in_r²SCAN": [{"neighbours": "4 Ge at 2.55 to 2.56 Å", "Bader_charge_e": 0.38}]}, {"line": "Ge 2p", "atom": "Ge4", "which": "the Ge whose bonds the defect changes most, or one of several such, which is on or near a site of its own, 2.1 Å from the nearest part of the defect", "neighbours_in_r²SCAN": "1 N at 2.06 Å and 3 Ge at 2.48 to 2.52 Å", "Bader_charge_in_r²SCAN_e": 0.4, "against": "the line of Ge in the perfect crystal", "note": "With the hole the lowest empty level lies only 0.16 eV in r²SCAN and 0.04 eV in PBEsol above the highest filled one, at this k-point, and the far atoms feel only part of the charge that they do of a hole in the perfect crystal (65% in PBEsol). So some charge may have fallen towards that hole, or another final state may lie close by, and this shift is less sure.", "shift_eV": {"r²SCAN": 0.63, "HSE06": 0.69, "PBEsol": 0.52}, "agreement_between_methods": "The three methods agree on the sign. They span 0.17 eV, or 28% of their mean size.", "parts_in_r²SCAN_eV": {"initial_state": 0.54, "screening": 0.09}, "alignment_and_images_included_in_r²SCAN_eV": 0.0, "reference_sites_in_r²SCAN": [{"neighbours": "4 Ge at 2.45 Å", "Bader_charge_e": 0.0}]}], "structure_in_r²SCAN": {"shape": "One N lies on a 4-fold site of Ge, with 3 Ge at 2.06 Å and 1 In at 2.34 Å. One In lies 0.33 Å from a 4-fold site of Ge, with 1 N at 2.34 Å and 3 Ge at 2.60 to 2.61 Å. Those two atoms are 2.34 Å apart.", "largest_force_eV_per_Å": 0.02, "triplet_above_the_closed_shell_at_this_structure_and_k_point_eV": 0.53, "references": {"In_Ge(-1)": "One In lies on a 4-fold site of Ge, with 4 Ge at 2.55 to 2.56 Å.", "N_Ge(-1)": "One N lies 0.86 Å from a 4-fold site of Ge, with 3 Ge at 1.94 to 1.95 Å."}, "primitive_cell_Å": ["0.0000 2.8289 -2.8289", "-2.8285 -2.8288 0.0000", "0.0000 2.8289 2.8289"], "supercell_matrix": [[3, 6, 3], [3, 0, 3], [3, 0, -3]], "nearest_image_Å": 17}, "run_times": ["r²SCAN relaxation in VASP, with core levels and a triplet's single point, 3 runs (216 atoms): 946 to 1,896 s each on 16 vCPUs (AMD EPYC, Intel Xeon).", "r²SCAN relaxation of the perfect cell in VASP, with core levels (216 atoms): 403 s on 16 vCPUs (AMD EPYC).", "r²SCAN single point in VASP, and its Bader charges in critic2, 4 runs (216 atoms): 897 to 1,464 s each on 16 vCPUs (AMD EPYC).", "r²SCAN single points without a core hole and with each, in VASP, from a semilocal warm-up, 5 runs (216 atoms): 1,184 to 2,544 s each on 16 vCPUs (AMD EPYC, Intel Xeon).", "HSE06 single point without a core hole, in VASP, from a semilocal warm-up, 6 runs (216 atoms): 1,335 to 2,746 s each on 16 vCPUs (AMD EPYC, Intel Xeon).", "HSE06 single point with a core hole, in VASP, from a semilocal warm-up, 6 runs (216 atoms): 1,995 to 2,783 s each on 16 vCPUs (AMD EPYC, Intel Xeon).", "PBEsol single points without a core hole and with each, in VASP, from a semilocal warm-up, 5 runs (216 atoms): 379 to 1,362 s each on 16 vCPUs (AMD EPYC, Intel Xeon).", "PBEsol single point without a core hole, in VASP, from a semilocal warm-up (216 atoms): 180 s on 16 vCPUs (AMD EPYC)."]}